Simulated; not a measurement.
{"title": "A matched pair for the selective deposition of Mo: MoO₂Cl₂, with aniline as the inhibitor, on O-covered Mo and on HfO₂", "precursor": "MoO₂Cl₂ [dichlorodioxomolybdenum]", "inhibitor": "aniline", "co-reactant": "H₂ [hydrogen]", "series": ["Selective deposition: MoO₂Cl₂ [dichlorodioxomolybdenum], after aniline, on two surfaces. The first is each member in turn, and the second is amorphous HfO₂ with 6.7 OH per nm²"], "method": "Plane-wave PAW DFT, on periodic slabs. Learned potentials quenched any glass and proposed the poses and paths, and r²SCAN+rVV10 refined the lowest, so it gives the structures, bond lengths and charges. The other functionals' energies are single points on those structures, with hybrids only where the slab has a gap. A lower pose or path may exist, and only a few sorts of first reaction were searched. On a layer those were up to three sorts at what is left of the surface, and one attack on the inhibitor.", "known_errors": "Such calculations failed our test of whether they predict a measured selectivity. A kinetic rule, which we fixed beforehand, turned their energies into a call of growth on one surface, on the other, or with no selectivity. It was right for 22 of 50 published cases (44%), where always saying “no selectivity” is right for 25. Of the 25 selective cases it got 6 and had 3 backwards, and it called 9 of the other 25 selective. Where all the functionals agreed it was right for 19 of 38. On 24 further cases it got 11, as does that same guess. This tests the slabs, the energies and that rule together, and says nothing of any one energy's accuracy. The simpler comparisons of rates that are given here weren't tested themselves, and neither they nor the methods' agreement should be read as a forecast of whether or where a film grows. Each surface is one small, ideal patch, which is taken to stay as it is. A rate is that of the most reactive site that was found, however scarce, so a face with few such sites can seem as reactive as one with many. Steps, grain boundaries, dirt, later reactions, the precursor's decomposition in the gas and the growth of nuclei are left out, so a ratio of first steps' rates isn't a film's selectivity. This method's transition states missed our check against measurements: r²SCAN+rVV10 put 18 of 19, mostly of small molecules on silicon and metals, lower against the gas than experiments do, and was off by 0.38 eV on average (76% of their mean size, or 3.7 decades in a rate at 250 °C), and rev-vdW-DF2 by 0.30 eV (59%). A second check judged r²SCAN+rVV10's mean errors by pass marks that we fixed beforehand. Its measurements are mostly of small molecules, and its desorptions mostly of weakly bound ones, near 200 K. The 55 free-energy barriers to desorption from metals were 22% off, mostly too high, which passes, but is no better than guessing one value for all (rev-vdW-DF2 was 30% off, mostly too low, and misses). Without Au and Ag r²SCAN+rVV10's error is 32%, which would miss. The 31 on bare oxides and graphite were 18% off, which passes (rev-vdW-DF2 was 29% off, and misses). The 20 prefactors of desorption were 1.5 decades off, mostly too high, which only just passes, but is no better than guessing one value for all. The 16 free-energy barriers to a first reaction on metals were 26% off, mostly too low, which misses (rev-vdW-DF2 was 26% off, mostly too low, and misses). The 14 free-energy barriers to a layer's decomposition on metals were 51% off, mostly too high, which misses, and is no better than guessing one value for all (rev-vdW-DF2 was 50% off, and misses). The worst was four times too high, in a perfect layer that left its fragments no free site, and 3 more layers gave no value. The 10 chances that a precursor reacts at a collision were 4.2 decades off, too high in 8, which misses, and is no better than guessing one value for all (rev-vdW-DF2 was 4.0 decades off, too high in 8, and misses). About half of those references are our estimates from the dose that saturates a face, whereas the calculation is for its best site. The 12 chances that H₂ or CH₄ reacts at a collision with a metal were 1.6 decades off, too high in 12, which passes (rev-vdW-DF2 was 1.0 decades off, too high in 10, and passes). The 43 full layers' densities were 27% off, which misses. On metals the outcome was right for 42 of 43 molecules that react on heating, and 18 of 27 that leave whole, which misses. Another 5 of its slowest cases hadn't ended. No rate was checked for a precursor of Mo, Ru or Hf, on a native oxide, or for any precursor on a layer.", "definitions": "Energies are electronic ones, in eV, with no zero-point term. A binding energy, a top and a reaction energy count from the surface and the molecule apart, and are negative where they lie lower. A reaction's top is its highest saddle, or what stands in for one, and its products may lie higher still. Its barrier is that top above the whole molecule's bound state, as it's given. No barrier was searched between that state and the gas or a path's start, so the desorption barrier is taken as the binding's size. A reaction's values are those of the site where its path was followed, and its product may lie lower at another. A table of the fastest reaction's rates takes each method's own fastest at each temperature. But on a layer each reaction's way in from the gas was followed too, and gives the top where it's the harder step. A layer's loss counts from the intact layer, with any co-reactant apart. It's that of one of the better-held molecules, so a weaker one may go sooner, and the last ones later. A method that has no value for it is given r²SCAN+rVV10's in the fates. Those and the uptakes are a freshly dosed layer's, before any co-reactant. A star marks what is bound to the surface, and ·H a molecule or ligand that has taken up a hydrogen.", "rates": {"about": "Rates are by transition-state theory, from each named method's energies on r²SCAN+rVV10's structures, with a value for each temperature. The spread is the range of the methods' logarithms. rev-vdW-DF2 and optB88-vdW are close kin, so their agreement shows little. Gases are ideal, with their translation, rigid rotation, symmetry number and spin. Calculated vibrations are r²SCAN+rVV10's harmonic ones, of the whole molecule and of the surface's light atoms that it engages. A small imaginary one counts as real, and any under 50 cm⁻¹ is raised to that. Vibrations from the clean face are r²SCAN+rVV10's harmonic ones for the same sort of state without the inhibitor, so they leave out any entropy that crowding takes. Estimated vibrations come from a rule of ours, which turns a gas's rigid motions into soft vibrations and is fitted to calculated ones, so their prefactors are only typical ones. On 919 calculated states, most of them outside that fit, it misses the free energy's thermal part by 12% on average (about 13-fold in a rate at 280 °C), and by far more with bulky ligands, so it's shifted to match a like calculated state where there is one. Every site is taken to cover 0.2 nm², to match the calculated one, to ignore its neighbours and to trap each molecule that strikes it while it's empty. Desorption follows from that by detailed balance. “At once” marks a constant over kT/h, about 10¹³ s⁻¹, where this theory fails and no spread is given. A reaction's rate is how fast an unreacted site is converted for good, if that were its only reaction. A product can fall back until its by-product leaves, or until a further step uses it up, which is assumed to take a second. Only the time that a site spends unreacted is counted, so a rate can exceed that step's. A layer's group that leaves as a molecule counts as lost only once it's in the gas. An H atom that splits off an arriving molecule on a metal is assumed not to return. The rate includes the wait for a molecule, so it can't exceed the collisions, and methods that all reach that limit may still differ on the barrier. Tunnelling, other conformers and a weakly bound molecule's free gliding are left out, so the spread isn't the whole error. These are single steps on an ideal face, and not rates of growth.", "celsius": [250, 400, 550], "pressures_Pa": {"precursor": 10, "inhibitor": 100, "co-reactant": 100}}, "surfaces": {"O-covered Mo": {"is": "Mo(110), with half a layer of O in threefold hollows (2×1)", "note": "The pattern of O is borrowed from W(110).", "work_function_eV": {"r²SCAN+rVV10": 5.17}}, "HfO₂": {"is": "amorphous HfO₂ with 6.7 OH per nm²", "note": "This is one patch of 1.2 nm² of one glass, whose sites differ from each other and from other patches'.", "slab's_band_edges_from_the_vacuum_eV": {"r²SCAN+rVV10": {"highest_filled": -5.69, "lowest_empty": -1.4}, "HSE06-D3(BJ)": {"highest_filled": -6.39, "lowest_empty": -1.07}}}}, "precursor_on_the_clean_surfaces": {"O-covered Mo": {"cell": "1.12 nm², 72 atoms before the gas, 3×3 k-points and 540 eV", "doubts": ["Some of these results are doubtful; see the notes after them."], "whole_molecule": {"held_by": "2 bonds between its Mo and the face's Mo, 5 bonds between its O and the face's Mo and 1 bond between its Mo and the face's O", "shortest_distances_Å": {"its Mo to the face's Mo": 2.63, "its O to the face's Mo": 2.04, "its Mo to the face's O": 2.09}, "its_most_stretched_bond": "Mo–O, by 23%", "bader_charge_of_the_bound_molecule_e": -0.87, "binding_energy_eV": {"r²SCAN+rVV10": -2.54, "rev-vdW-DF2": -2.13, "optB88-vdW": -2.18, "spread": "0.41 eV (16%)"}, "vibrations": "calculated", "desorption": {"log10_prefactor_per_second_at_400_C": 17.9, "log10_rate_constant_per_second": {"r²SCAN+rVV10": [-5.4, -0.1, 3.1], "rev-vdW-DF2": [-1.4, 2.9, 5.6], "optB88-vdW": [2.5, 5.3]}}}, "fastest_reaction_by_r²SCAN+rVV10_at_400_C": {"equation": "MoO₂Cl₂ → MoO₂Cl* + Cl* (one of its paths)", "doubts": ["Some of these results are doubtful; see the notes after them."], "sort": "scission of its Mo–Cl bond", "lengths_at_its_top_Å": {"Mo–Cl, parting": 2.5}, "bader_charge_of_the_gas's_atoms_at_its_end_e": -1.42, "reaction_energy_eV": {"r²SCAN+rVV10": -3.1, "rev-vdW-DF2": -2.6, "optB88-vdW": -2.51, "spread": "0.59 eV (19%)"}, "vibrations": "calculated and estimated", "log10_prefactor_per_second_at_400_C": 13.3, "notes_on_the_results": {"doubts": ["By r²SCAN+rVV10 at 400 °C its product mostly falls back, so its rate rests on the assumed further step, and would be higher if that is quicker.", "Its top has no imaginary vibration among the atoms that were moved, so it's very flat, or needs more of the face to move.", "Its reaction energy is that of a lower form of the product, to which no way was calculated."]}}, "other_reactions": [{"equation": "MoO₂Cl₂ → MoO₂Cl* + Cl* (one of its paths)", "doubts": ["Some of these results are doubtful; see the notes after them."], "r²SCAN+rVV10": {"reaction_energy_eV": -2.76}, "notes_on_the_results": {"doubts": ["At 400 °C its product mostly falls back.", "Another proposed path, which might be lower, came to nothing in DFT."]}}, {"equation": "MoO₂Cl₂ → MoOCl₂* + O*", "doubts": ["Some of these results are doubtful; see the notes after them."], "r²SCAN+rVV10": {"reaction_energy_eV": -2.68}, "notes_on_the_results": {"doubts": ["At 400 °C its product mostly falls back.", "One of its bonds parts where no saddle was located, so its saddle is that of another stage."]}}], "notes_on_the_results": {"doubts": ["The bound molecule has a bond far longer than in the gas (Mo–O, by 23%), so it's only loosely called whole."]}}, "HfO₂": {"cell": "1.19 nm², 105 atoms before the gas, 1×1 k-points and 540 eV", "doubts": ["Some of these results are doubtful; see the notes after them."], "whole_molecule": {"held_by": "2 bonds between its Mo and the face's O, 1 bond between its O and the face's Hf, 1 hydrogen bond between its Cl and the face's H and 1 hydrogen bond between its O and the face's H", "shortest_distances_Å": {"its Mo to the face's O": 2.07, "its O to the face's Hf": 2.21, "its Cl to the face's H": 2.14}, "its_most_stretched_bond": "Mo–Cl, by 9%", "bader_charge_of_the_bound_molecule_e": -0.22, "binding_energy_eV": {"r²SCAN+rVV10": -1.92, "rev-vdW-DF2": -1.5, "optB88-vdW": -1.7, "HSE06-D3(BJ)": -1.88, "ωB97M-V": -1.86, "spread": "0.42 eV (22%)"}, "vibrations": "calculated", "desorption": {"log10_prefactor_per_second_at_400_C": 18.1, "log10_rate_constant_per_second": {"r²SCAN+rVV10": [0.8, 4.7, 7.1], "rev-vdW-DF2": [4.8, 7.8, 9.7], "optB88-vdW": [3.0, 6.4, 8.5], "HSE06-D3(BJ)": [5.0, 7.4], "ωB97M-V": [1.4, 5.1, 7.5]}}}, "fastest_reaction_by_r²SCAN+rVV10_at_400_C": {"equation": "O–H* + MoO₂Cl₂ → O–MoO₂Cl* + HCl", "doubts": ["Some of these results are doubtful; see the notes after them."], "sort": "exchange of its Cl with the face's O–H", "lengths_at_its_top_Å": {"O–H, parting": 1.37, "H–Cl, forming": 1.44, "Mo–O, forming": 1.89}, "reaction_energy_with_the_by_product_in_the_gas_eV": {"r²SCAN+rVV10": -1.02, "rev-vdW-DF2": -0.77, "optB88-vdW": -0.89, "HSE06-D3(BJ)": -1.1, "ωB97M-V": -1.01, "spread": "0.33 eV (32%)"}, "the_same_with_the_product_settled_to_a_lower_form_which_the_rates_do_not_use_eV": {"r²SCAN+rVV10": -1.22, "rev-vdW-DF2": -0.93, "optB88-vdW": -1.05, "HSE06-D3(BJ)": -1.31, "ωB97M-V": -1.21, "spread": "0.38 eV (31%)"}, "desorption_barrier_of_the_by_product_eV": {"r²SCAN+rVV10": 0.36, "rev-vdW-DF2": 0.33, "optB88-vdW": 0.36, "HSE06-D3(BJ)": 0.38, "ωB97M-V": 0.28, "spread": "0.10 eV (28%)"}, "vibrations": "calculated", "log10_prefactor_per_second_at_400_C": 12.4, "notes_on_the_results": {"doubts": ["An approximate top stands in for its transition state, so its rate is rough.", "Its top is a saddle that a separate search of ours found, and wasn't converged again here."]}}, "other_reactions": [{"equation": "MoO₂Cl₂ → MoO₂Cl* + Cl*", "doubts": ["Some of these results are doubtful; see the notes after them."], "r²SCAN+rVV10": {"reaction_energy_eV": -1.87}, "notes_on_the_results": {"doubts": ["At 400 °C its product mostly falls back.", "One of its bonds parts where no saddle was located, so its saddle is that of another stage.", "Its saddle is very loose, or another motion's."]}}, {"equation": "O–H* + MoO₂Cl₂ → O–MoOCl₂(OH)*", "doubts": ["Some of these results are doubtful; see the notes after them."], "r²SCAN+rVV10": {"reaction_energy_eV": -1.96}, "notes_on_the_results": {"doubts": ["At 400 °C its product mostly falls back.", "Its reaction energy is that of a lower form of the product, to which no way was calculated."]}}], "notes_on_the_results": {"doubts": ["D3's coefficients for Mo switch near these structures, by a step of about 0.09 eV for each such atom, so HSE06-D3(BJ)'s values are less sure."]}}}, "inhibitor_on_the_clean_surfaces": {"O-covered Mo": {"cell": "1.12 nm², 72 atoms before the gas, 3×3 k-points and 540 eV", "whole_molecule": {"held_by": "1 bond between its N and the face's Mo", "shortest_distances_Å": {"its N to the face's Mo": 2.4}, "its_most_stretched_bond": "N–C, by 3%", "bader_charge_of_the_bound_molecule_e": 0.15, "binding_energy_eV": {"r²SCAN+rVV10": -1.38, "rev-vdW-DF2": -1.22, "optB88-vdW": -1.35, "spread": "0.16 eV (12%)"}, "vibrations": "calculated", "desorption": {"log10_prefactor_per_second_at_400_C": 17.7, "log10_rate_constant_per_second": {"r²SCAN+rVV10": [5.8, 8.5, 10.1], "rev-vdW-DF2": [7.4, 9.7, 11.1], "optB88-vdW": [6.1, 8.7, 10.3], "spread": [1.6, 1.2, 1.0]}}}, "fastest_reaction_by_r²SCAN+rVV10_at_400_C": {"equation": "aniline → NHPh* + H*, by N–H scission, with the H going to the face's O", "doubts": ["Some of these results are doubtful; see the notes after them."], "sort": "scission of its N–H bond at the face's O", "lengths_at_its_top_Å": {"N–H, parting": 1.41, "H–O, forming": 1.11}, "bader_charge_of_the_gas's_atoms_at_its_end_e": 0.19, "reaction_energy_eV": {"r²SCAN+rVV10": -0.98, "rev-vdW-DF2": -0.76, "optB88-vdW": -0.84, "spread": "0.22 eV (22%)"}, "vibrations": "calculated and estimated", "log10_prefactor_per_second_at_400_C": 12.8, "notes_on_the_results": {"doubts": ["By r²SCAN+rVV10 at 400 °C its H could return within a second, so its rate holds only if that H is carried off.", "Its reaction energy is that of a lower form of the product, to which no way was calculated."]}}, "other_reactions": [{"equation": "aniline → NHPh* + H*, by N–H scission, on the face's metal atoms", "r²SCAN+rVV10": {"reaction_energy_eV": -1.77}}, {"equation": "aniline → C₆H₆N* + H*, by C–H scission, with the H going to the face's O", "r²SCAN+rVV10": {"reaction_energy_eV": -0.81}, "notes_on_the_results": {"doubts": ["At 400 °C its product mostly falls back."]}}, {"equation": "aniline → C₆H₆N* + H*, by C–H scission, on the face's metal atoms", "doubts": ["Some of these results are doubtful; see the notes after them."], "r²SCAN+rVV10": {"reaction_energy_eV": -1.18}, "notes_on_the_results": {"doubts": ["Its reaction energy is that of a lower form of the product, to which no way was calculated."]}}]}, "HfO₂": {"cell": "1.19 nm², 105 atoms before the gas, 1×1 k-points and 540 eV", "whole_molecule": {"held_by": "1 bond between its N and the face's Hf and 1 hydrogen bond between its H and the face's O", "shortest_distances_Å": {"its N to the face's Hf": 2.45, "its H to the face's O": 1.93}, "bader_charge_of_the_bound_molecule_e": 0.05, "binding_energy_eV": {"r²SCAN+rVV10": -1.4, "rev-vdW-DF2": -1.18, "optB88-vdW": -1.42, "HSE06-D3(BJ)": -1.54, "ωB97M-V": -1.5, "spread": "0.36 eV (26%)"}, "vibrations": "calculated", "desorption": {"log10_prefactor_per_second_at_400_C": 18.1, "log10_rate_constant_per_second": {"r²SCAN+rVV10": [6.0, 8.7, 10.4], "rev-vdW-DF2": [8.1, 10.3, 11.7], "optB88-vdW": [5.8, 8.6, 10.3], "HSE06-D3(BJ)": [4.7, 7.7, 9.6], "ωB97M-V": [5.1, 8.0, 9.8], "spread": [3.4, 2.6, 2.1]}}}, "fastest_reaction_by_r²SCAN+rVV10_at_400_C": {"equation": "OH* + aniline → NHPh* + H₂O", "sort": "condensation of its N–H with the face's O–H group", "lengths_at_its_top_Å": {"N–H, parting": 1.44, "H–O, forming": 1.11, "Hf–N, forming": 2.28}, "reaction_energy_with_the_by_product_in_the_gas_eV": {"r²SCAN+rVV10": 0.28, "rev-vdW-DF2": 0.39, "optB88-vdW": 0.29, "HSE06-D3(BJ)": 0.1, "ωB97M-V": 0.25, "spread": "0.29 eV (104%)"}, "desorption_barrier_of_the_by_product_eV": {"r²SCAN+rVV10": 0.63, "rev-vdW-DF2": 0.58, "optB88-vdW": 0.65, "HSE06-D3(BJ)": 0.58, "ωB97M-V": 0.6, "spread": "0.07 eV (11%)"}, "vibrations": "calculated", "log10_prefactor_per_second_at_400_C": 13.3}, "other_reactions": [{"equation": "aniline → aniline*, which only swaps a proton with the face", "doubts": ["Some of these results are doubtful; see the notes after them."], "r²SCAN+rVV10": {"reaction_energy_eV": -1.37}, "notes_on_the_results": {"doubts": ["At 400 °C its product mostly falls back.", "Its saddle is very loose, or another motion's.", "Bonds other than its own changed too, and the energies include that.", "Its product is the whole molecule again, so its energy is no scission's, and its rate is only that of the swap."]}}]}}, "inhibitor_layers": {"O-covered Mo": {"form": "a layer of C₆H₆N from aniline, held by N–Mo bonds (aniline → C₆H₆N* + ½ H₂)", "molecules_in_the_cell": 7, "molecules_per_nm2": 3.9, "height_Å": 5.0, "bonds_to_the_face": {"N–Mo": {"for_each_molecule": 2.0, "mean_Å": 2.18}}, "share_of_the_face_hidden_from_above": 0.95, "widest_opening_from_above_Å": 1.2, "widest_opening_with_one_missing_Å": 2.1, "energy_of_adding_the_first_eV": {"r²SCAN+rVV10": -1.37, "rev-vdW-DF2": -1.2, "optB88-vdW": -1.28, "spread": "0.17 eV (12%)"}}, "HfO₂": {"form": "a layer of C₆H₆N from aniline, held by N–Hf bonds, in place of some of the face's OH (aniline + OH* → C₆H₆N* + H₂O)", "molecules_in_the_cell": 5, "molecules_per_nm2": 4.2, "height_Å": 4.2, "bonds_to_the_face": {"N–Hf": {"for_each_molecule": 1.6, "mean_Å": 2.26}}, "share_of_the_face_hidden_from_above": 0.95, "widest_opening_from_above_Å": 1.2, "widest_opening_with_one_missing_Å": 2.3, "face's_protons_left_in_the_cell": {"O–H": 3}, "energy_of_adding_the_first_eV": {"r²SCAN+rVV10": 0.23, "rev-vdW-DF2": 0.34, "optB88-vdW": 0.24, "HSE06-D3(BJ)": 0.04, "ωB97M-V": 0.19, "spread": "0.30 eV (130%)"}, "loss_by_heat": {"equation": "C₆H₆N* + H* → aniline", "doubts": ["Some of these results are doubtful; see the notes after them."], "reaction_energy_with_the_by_product_in_the_gas_eV": {"r²SCAN+rVV10": 1.11, "rev-vdW-DF2": 0.84, "optB88-vdW": 1.06, "HSE06-D3(BJ)": 1.26, "ωB97M-V": 1.13, "spread": "0.42 eV (38%)"}, "vibrations": "calculated and estimated", "log10_rate_per_molecule_per_second": {"r²SCAN+rVV10": [4.8, 7.6, 9.0], "rev-vdW-DF2": [6.7, 8.4, 9.4], "optB88-vdW": [4.2, 7.2, 9.0], "HSE06-D3(BJ)": [3.6, 6.8, 8.6], "ωB97M-V": [3.7, 6.9, 8.7], "spread": [3.1, 1.6, 0.8]}, "notes_on_the_results": {"doubts": ["A stretch of its way has no located saddle, and a higher one may lie there.", "Its top has no imaginary vibration among the atoms that were moved, so it's very flat, or needs more of the face to move.", "The layer is crowded, in that its weakest molecule gains 0.5 eV less than a lone one in r²SCAN+rVV10. Any one molecule's loss can relieve that, so a fast loss may only thin the layer."]}}, "loss_by_H₂": {"equation": "C₆H₆N* + H₂ → aniline + H*", "doubts": ["Some of these results are doubtful; see the notes after them."], "reaction_energy_with_the_by_product_in_the_gas_eV": {"r²SCAN+rVV10": 1.56, "rev-vdW-DF2": 1.39, "optB88-vdW": 1.67, "HSE06-D3(BJ)": 1.59, "ωB97M-V": 1.56, "spread": "0.28 eV (18%)"}, "vibrations": "calculated", "log10_rate_per_molecule_per_second": {"r²SCAN+rVV10": [-6.9, -4.4, -3.0], "rev-vdW-DF2": [-6.7, -4.5, -3.0], "optB88-vdW": [-7.7, -4.7, -3.2], "HSE06-D3(BJ)": [-6.9, -4.2, -2.8], "ωB97M-V": [-7.1, -4.7, -3.2], "spread": [1.0, 0.5, 0.4]}, "notes_on_the_results": {"doubts": ["A path with a saddle 0.15 eV lower was passed over, for its poorer product or its other stages.", "The layer is crowded, in that its weakest molecule gains 0.5 eV less than a lone one in r²SCAN+rVV10. Any one molecule's loss can relieve that, so a fast loss may only thin the layer."]}}, "notes_on_the_results": {"doubts": ["At 200 °C, with the inhibitor at 100 Pa and what it gives off at 0.1 Pa, this layer's free energy is about 1.2 eV a cell above that of the clean face, by r²SCAN+rVV10 and a lone molecule's thermal terms. So it would fill only with more of the inhibitor, or less of that gas."]}}}, "precursor_on_a_full_layer": {"O-covered Mo": {"cell": "1.82 nm², with 208 atoms in the slab and its layer, 2×2 k-points and a cutoff of 540 eV", "whole_molecule": {"held_by": "no bond or hydrogen bond, going by distances", "shortest_distances_Å": {"its O to an inhibitor's H": 2.4}, "bader_charge_of_the_bound_molecule_e": -0.24, "binding_energy_eV": {"r²SCAN+rVV10": -0.56, "rev-vdW-DF2": -0.45, "optB88-vdW": -0.62, "spread": "0.17 eV (30%)"}, "vibrations": "estimated", "desorption": {"log10_rate_constant_per_second": {"r²SCAN+rVV10": [12.4, "at once", "at once"], "rev-vdW-DF2": ["at once", "at once", "at once"], "optB88-vdW": [11.8, 12.8, "at once"]}}}}, "HfO₂": {"note": "These take the layer as given, though r²SCAN+rVV10 doesn't show it to stay at 250 or 400 or 550 °C.", "cell": "1.19 nm², with 160 atoms in the slab and its layer, 1×1 k-points and a cutoff of 540 eV", "doubts": ["Some of these results are doubtful; see the notes after them."], "not_searched": ["The clean face's reaction O–H* + MoO₂Cl₂ → O–MoOCl₂(OH)* wasn't searched here."], "whole_molecule": {"held_by": "hydrogen bonding of its O to an inhibitor's H", "shortest_distances_Å": {"its O to an inhibitor's H": 2.2}, "height_of_its_Mo_above_the_undisturbed_layer's_highest_heavy_atom_Å": -0.7, "bader_charge_of_the_bound_molecule_e": -0.09, "binding_energy_eV": {"r²SCAN+rVV10": -0.51, "rev-vdW-DF2": -0.35, "optB88-vdW": -0.58, "HSE06-D3(BJ)": -0.58, "spread": "0.23 eV (45%)"}, "vibrations": "estimated", "desorption": {"log10_rate_constant_per_second": {"r²SCAN+rVV10": [12.8, "at once", "at once"], "rev-vdW-DF2": ["at once", "at once", "at once"], "optB88-vdW": [12.2, "at once", "at once"], "HSE06-D3(BJ)": [12.2, "at once", "at once"]}}}, "fastest_reaction_by_r²SCAN+rVV10_at_400_C": {"doubts": ["Some of these results are doubtful; see the notes after them."], "sort": "exchange of its Cl with the face's O–H", "lengths_at_its_top_Å": {"O–H, parting": 1.41, "H–Cl, forming": 1.42, "Mo–O, forming": 1.82}, "reaction_energy_with_the_by_product_in_the_gas_eV": {"r²SCAN+rVV10": 0.06, "rev-vdW-DF2": 0.25, "optB88-vdW": 0.05, "HSE06-D3(BJ)": 0.14, "spread": "0.20 eV"}, "vibrations": "calculated and from the clean face and estimated", "log10_prefactor_per_second_at_400_C": 10.7, "notes_on_the_results": {"doubts": ["Its saddle wasn't followed down to the reactants and the products.", "In the learned potential its products didn't keep the equation's bonds while they lay together on the surface, so only their energy apart is given.", "Other bonds changed too, or an inhibitor was pushed up, and the energies include that."]}}, "other_reactions": [{"doubts": ["Some of these results are doubtful; see the notes after them."], "notes_on_the_results": {"doubts": ["At 400 °C its product mostly falls back.", "Its saddle wasn't followed down to the reactants and the products."]}}, {"doubts": ["Some of these results are doubtful; see the notes after them."], "r²SCAN+rVV10": {"reaction_energy_with_the_by_product_in_the_gas_eV": -0.16}, "notes_on_the_results": {"doubts": ["Its saddle wasn't followed down to the reactants and the products.", "Its saddle is so flat that the precursor's and the reacting atoms' vibrations show no unstable mode, so it may be only a shoulder.", "Other bonds changed too, or an inhibitor was pushed up, and the energies include that."]}}], "notes_on_the_results": {"doubts": ["D3's coefficients for Mo switch near these structures, by a step of about 0.15 eV for each such atom, so HSE06-D3(BJ)'s values are less sure."]}}}, "precursor_on_a_layer_with_one_molecule_missing": {"O-covered Mo": {"cell": "1.82 nm², with 195 atoms in the slab and its layer, 2×2 k-points and a cutoff of 540 eV", "not_searched": ["The products of scission of its Mo–O bond didn't keep their bonds as DFT relaxed them."], "whole_molecule": {"held_by": "bonding of its O to the face's Mo, bonding of its Mo to the face's O, bonding of its Mo to the face's Mo and hydrogen bonding of its Cl to an inhibitor's H", "shortest_distances_Å": {"its O to the face's Mo": 2.09, "its Mo to the face's O": 2.09}, "height_of_its_Mo_above_the_undisturbed_layer's_highest_heavy_atom_Å": -2.3, "bader_charge_of_the_bound_molecule_e": -0.73, "binding_energy_eV": {"r²SCAN+rVV10": -2.12, "rev-vdW-DF2": -1.61, "optB88-vdW": -1.84, "spread": "0.51 eV (24%)"}, "vibrations": "estimated", "desorption": {"log10_prefactor_per_second_at_400_C": 17.8, "log10_rate_constant_per_second": {"r²SCAN+rVV10": [2.5, 5.3], "rev-vdW-DF2": [3.0, 6.3, 8.4], "optB88-vdW": [0.8, 4.6, 7.0]}}}, "other_reactions": [{"equation": "MoO₂Cl₂ → MoO₂Cl* + Cl*", "doubts": ["Some of these results are doubtful; see the notes after them."], "r²SCAN+rVV10": {"reaction_energy_eV": -1.63}, "notes_on_the_results": {"doubts": ["At 400 °C its product mostly falls back.", "Its own way in had a hump, which isn't counted, since in the learned potential another pose gets to the face more easily. No path between the two was searched.", "The search moved inhibitors by up to 2.5 Å across the face, and the energies include that. No barrier to those moves was calculated, so the layer may block more than this shows."]}}]}, "HfO₂": {"note": "These take the layer as given, though r²SCAN+rVV10 doesn't show it to stay at 250 or 400 or 550 °C.", "cell": "1.19 nm², with 149 atoms in the slab and its layer, 1×1 k-points and a cutoff of 540 eV", "doubts": ["Some of these results are doubtful; see the notes after them."], "not_searched": ["The clean face's reaction O–H* + MoO₂Cl₂ → O–MoOCl₂(OH)* wasn't searched here.", "The products of scission of its Mo–Cl bond were only the bound precursor, with a bridging ligand."], "whole_molecule": {"held_by": "bonding of its Mo to the face's O, bonding of its O to the face's Hf and bonding of its Cl to the face's Hf", "shortest_distances_Å": {"its Mo to the face's O": 2.04, "its O to the face's Hf": 2.38}, "height_of_its_Mo_above_the_undisturbed_layer's_highest_heavy_atom_Å": -4.0, "bader_charge_of_the_bound_molecule_e": -0.22, "binding_energy_eV": {"r²SCAN+rVV10": -1.29, "rev-vdW-DF2": -0.87, "optB88-vdW": -1.14, "HSE06-D3(BJ)": -1.29, "spread": "0.42 eV (33%)"}, "vibrations": "estimated", "desorption": {"log10_prefactor_per_second_at_400_C": 18.3, "log10_rate_constant_per_second": {"r²SCAN+rVV10": [6.0, 8.7, 10.5], "rev-vdW-DF2": [10.0, 11.9, 13.0], "optB88-vdW": [7.4, 9.8, 11.4], "HSE06-D3(BJ)": [6.0, 8.8, 10.5], "spread": [4.0, 3.2, 2.5]}}}, "fastest_reaction_by_r²SCAN+rVV10_at_400_C": {"doubts": ["Some of these results are doubtful; see the notes after them."], "sort": "exchange of its Cl with the face's O–H", "lengths_at_its_top_Å": {"O–H, parting": 1.4, "H–Cl, forming": 1.44, "Mo–O, forming": 1.89}, "reaction_energy_with_the_by_product_in_the_gas_eV": {"r²SCAN+rVV10": -0.41, "rev-vdW-DF2": -0.22, "optB88-vdW": -0.4, "HSE06-D3(BJ)": -0.64, "spread": "0.42 eV (102%)"}, "vibrations": "calculated and from the clean face and estimated", "log10_prefactor_per_second_at_400_C": 13.2, "notes_on_the_results": {"doubts": ["Its own way in had a hump, which isn't counted, since in the learned potential another pose gets to the face more easily. No path between the two was searched.", "In DFT its products didn't keep the equation's bonds while they lay together on the surface, so only their energy apart is given.", "Other bonds changed too, or an inhibitor was pushed up, and the energies include that."]}}, "notes_on_the_results": {"doubts": ["Other bonds changed too, or an inhibitor was pushed up, and the energies include that.", "D3's coefficients for Mo switch near these structures, by a step of about 0.14 eV for each such atom, so HSE06-D3(BJ)'s values are less sure."]}}}, "comparison": {"about": "These are calculated steps on ideal slabs, and no forecast of whether or where a film grows, even where the methods agree. A rule that we built on such steps called 22 of 50 published cases of selective deposition rightly (44%), where always saying “no selectivity” gets 25. What follows comes from the same states as the rates above. The precursor's uptake is how often an empty site gains it for at least a second. Where the bound molecule stays that long, every collision is assumed to count, less any that a calculated saddle before that state turns back. Otherwise it's the collisions times the chance of its likeliest reaction that leaves its central atom there. It has a range where a product can fall back or carry that atom off, or where the whole molecule, if it ignored its neighbours, would fill most sites but leaves within a second, as the further step that uses that state up takes a second or no time. Where r²SCAN+rVV10 has a by-product leave within that second, its calculated exit is the further step, and gives no range. By our own criterion the inhibitor stays where a lone molecule takes the layer's form within 100 s at 100 Pa, and then can't return to the gas within a second. A form that loses an H to a metal, or an acidic one to a bare metallic nitride's N or a metal's adsorbed O (whose hop to the metal is assumed), stays instead unless it's over 0.2 eV uphill in free energy, with that H adsorbed or gone as H₂ at 0.1 Pa, and always where we lack the H's energy. The layer is then taken to be complete, unless heat removes one of its molecules, or takes one over the top of a scission on a metal (other than a β hydrogen's), within a second, which may only thin it, and the precursor then has no rate. Nor has it where a form that wouldn't last crosses such a top, or loses one of two fragments other than H, sooner than it returns to the gas. Otherwise, where no form stays the surface is taken to be clean, though a few molecules may still break there, and where only another form does, whose layer wasn't calculated, the precursor has no rate. A layer is full by our own cut-off on what a further molecule gains, and a missing molecule's site is as it was before the inhibitor came. Further bonds, cross-links and reactions of a molecule's leftover ligands are left out, and only a few sorts of loss were searched. A form that has given off a by-product is assumed not to return, though on a hydroxylated oxide it might, by taking a neighbouring OH's proton.", "the_inhibitor's_fate": {"O-covered Mo": {"note": "These leave out its decomposition, which has no calculated rate.", "r²SCAN+rVV10": ["stays unless it decomposes", "stays unless it decomposes", "stays but may not fill its layer"], "rev-vdW-DF2": ["stays unless it decomposes", "stays but may not fill its layer", "stays but may not fill its layer"], "optB88-vdW": ["stays unless it decomposes", "stays unless it decomposes", "stays but may not fill its layer"]}, "HfO₂": {"r²SCAN+rVV10": ["thins or decomposes", "thins or decomposes", "thins or decomposes"], "rev-vdW-DF2": ["thins or decomposes", "thins or decomposes", "thins or decomposes"], "optB88-vdW": ["thins or decomposes", "thins or decomposes", "thins or decomposes"], "HSE06-D3(BJ)": ["thins or decomposes", "thins or decomposes", "thins or decomposes"], "ωB97M-V": ["thins or decomposes", "thins or decomposes", "thins or decomposes"]}}, "log10_of_the_precursor's_uptake_on_O-covered Mo_over_that_on_HfO₂": {"without the inhibitor": {"r²SCAN+rVV10": [0.0, 0.0, -0.5], "rev-vdW-DF2": [0.0, -0.4, "-3.4 to 0.1"], "optB88-vdW": [0.0, -0.9, "-4.0 to 0.0"], "spread": [0.0, 0.9, 3.5]}}, "at_400_C": {"the inhibitor": "By r²SCAN+rVV10, on O-covered Mo the inhibitor stays unless it decomposes, and on HfO₂ it thins or decomposes. On O-covered Mo the layer's form lasts only if the H that it loses is carried off. On O-covered Mo no rate is given for the layer's loss by heat or H₂. On HfO₂ heat removes a better-held molecule of the layer in very roughly 10^-8 s (C₆H₆N* + H* → aniline, +1.1 eV). What that leaves can differ from the calculated gap.", "without the inhibitor": "By r²SCAN+rVV10, on O-covered Mo the precursor binds by 2.5 eV and stays, and is assumed to be taken up at every collision, which is an upper limit, as any barrier on its way in is left out. On O-covered Mo its bound state already has a bond far longer than in the gas, and so is partly reacted. On HfO₂ the precursor is taken up by reacting (O–H* + MoO₂Cl₂ → O–MoO₂Cl* + HCl), at very roughly 10^4 s⁻¹. On HfO₂ the top is approximate, so the rate is rough. Its calculated uptake is within tenfold on the two by all 3 methods. It's over 1 s⁻¹ on both by all 3 methods."}}}